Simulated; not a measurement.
{"formula": "Y3IrPtAgIn3", "space_group": "P-6", "property": "relaxed structure and formation energy", "method": {"name": "r²SCAN", "program": "dft", "known_error": "On alloys and other crystals with few anions or none in our tests, it missed measured formation enthalpies by 0.05 eV per atom and volumes by 1.5% on average. Its competing phases and elements may have used one too. Put on one zero, their energies agreed within 0.13 meV per atom in nine of ten, but about one magnetic run in fifty ended in another state."}, "notes": ["A learned potential took the relaxation's first steps, and DFT finished it. No distortion of lower symmetry was looked for, except any that an order of spins or orbitals brings, so the crystal may be unstable against one.", "The values with spin–orbit coupling rest on a further run, with no atom moved. All the others leave it out.", "The hull is built from a list of measured and predicted phases of these elements, in the same method. Most of those were relaxed by a learned potential and then loosely by DFT, which in a few left the potential's cell as it was.", "In our tests the cohesive energies of 22 transition metals missed by 0.4 eV per atom on average, and a compound carries its elements' errors in proportion.", "The states at the Fermi level are averaged over about 0.1 eV.", "Our list of phases has no other structure of this formula, so none was compared."], "structure": {"cell": {"a": 7.739, "c": 3.801}, "sites": [["Y", "3j", 0.0733, 0.3238, 0], ["Ir", "1b", 0, 0, 0.5], ["Pt", "1d", "1/3", "2/3", 0.5], ["Ag", "1e", "2/3", "1/3", 0], ["In", "3k", 0.3987, 0.3331, 0.5]], "relaxed_in": "r²SCAN", "before_relaxation": {"source": "a calculated one from the Open Quantum Materials Database", "space_group": "P-6", "cell": {"a": 7.796, "c": 3.815}, "sites": [["Y", "3j", 0.0736, 0.3243, 0], ["Ir", "1b", 0, 0, 0.5], ["Pt", "1d", "1/3", "2/3", 0.5], ["Ag", "1e", "2/3", "1/3", 0], ["In", "3k", 0.3974, 0.3319, 0.5]]}}, "values": {"formation_energy_eV_per_atom": -0.825, "energy_above_hull_meV_per_atom": 0, "cohesive_energy_eV_per_atom": 4.74, "band_gap_eV": 0.0, "states_at_fermi_level_per_eV_per_atom": 0.62, "unenhanced_sommerfeld_coefficient_mJ_per_K2_per_mol_of_atoms": 1.45, "density_g_per_cm3": 9.32, "volume_Å3_per_atom": 21.91, "magnetic_order": "none", "formation_energy_with_spin_orbit_eV_per_atom": -0.818, "band_gap_with_spin_orbit_eV": 0.0, "states_at_fermi_level_with_spin_orbit_per_eV_per_atom": 0.6, "dimensions_of_bonding": 3, "is_polar": false, "nearest_neighbours_Å": {"Ag–In": 2.81, "Ir–In": 2.87, "Pt–In": 2.87, "Y–Ir": 2.97}, "neighbours": {"Y": "2 Ir at 2.97 Å, 2 Pt at 3.06 Å, 6 In (2 at 3.13, 2 at 3.35 and 2 at 3.42 Å) and 1 Ag at 3.18 Å", "Ir": "3 In at 2.87 Å and 6 Y at 2.97 Å", "Pt": "3 In at 2.87 Å and 6 Y at 3.06 Å", "Ag": "6 In at 2.81 Å and 3 Y at 3.18 Å", "In": "2 Ag at 2.81 Å, 1 Ir at 2.87 Å, 1 Pt at 2.87 Å and 6 Y (2 at 3.13, 2 at 3.35 and 2 at 3.42 Å)"}, "shortest_distances_of_other_pairs_Å": {"In–In": 3.59, "Y–Y": 3.8, "Ir–Ir": 3.8, "Pt–Pt": 3.8, "Ag–Ag": 3.8}, "lowest_mixture_of_other_formulas": [{"formula": "Y3Pt2AgIn3", "space_group": "P-62m", "share_of_atoms": 0.5, "formation_energy_eV_per_atom": -0.939, "structure_is_from": "our own calculations"}, {"formula": "Y3Ir2In4", "space_group": "P-6", "share_of_atoms": 0.25, "formation_energy_eV_per_atom": -0.767, "structure_is_by_analogy": true}, {"formula": "Y2Ir2In", "space_group": "Immm", "share_of_atoms": 0.139, "formation_energy_eV_per_atom": -0.849, "structure_is_from": "OQMD"}, {"formula": "YAg2In", "space_group": "Fm-3m", "share_of_atoms": 0.111, "formation_energy_eV_per_atom": -0.41, "structure_is_from": "the Materials Project"}], "energy_above_that_mixture_meV_per_atom": -1}, "notes_on_the_results": {"notes": ["The formation energy is relative to hcp Y (ferromagnetic in r²SCAN, unlike the real metal; the moments lower that metal by about 40 meV per Y atom), fcc Ir, fcc Pt, fcc Ag and tetragonal In.", "No lower state came from starting with parallel or opposed spins."]}, "run_times": {"relaxation_and_ground_state": ["The learned potential PET-MAD, first guess at the structure, which DFT may not use (9 atoms): 13 s on 4 vCPUs (Intel Xeon).", "r²SCAN single point, 8 runs (9 atoms): from 12 s (250 k-points, light settings) to 32 s (637 k-points) on 4 vCPUs (AMD EPYC), summing to 2.9 min.", "r²SCAN single point, 5 runs (spin-polarised, light settings): from 18 s (18 atoms, 5×5×5 k-mesh) to 52 s (18 atoms, 162 k-points) on 16 vCPUs (AMD EPYC), summing to 3.0 min.", "r²SCAN relaxation, 2 runs (9 atoms): 13 s (250 k-points, 5 steps) and 21 s (637 k-points, 6 steps) on 16 vCPUs (AMD EPYC).", "r²SCAN single point with band energies (9 atoms, 250 k-points, bands at 152 k-points): 18 s on 16 vCPUs (AMD EPYC).", "r²SCAN single point with density of states (9 atoms, 128 k-points, 1,024-point k-mesh for the density of states): 40 s on 4 vCPUs (AMD EPYC).", "r²SCAN+SOC single point with density of states (9 atoms, 128 k-points, 1,024-point k-mesh for the density of states): 45 s on 16 vCPUs (AMD EPYC).", "Together these used 88 vCPU-minutes."]}}